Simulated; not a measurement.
{"formula": "Na2Al2SnS6", "space_group": "C2/m", "property": "effective masses", "method": {"name": "r²SCAN without spin–orbit coupling or phonons, as the bare bands' conductivity masses, averaged over each edge's carriers at 300 K", "program": "The DFT code and BoltzTraP2 26.3.1", "known_error": "In our tests against HSE06 with spin–orbit coupling, r²SCAN's mean masses were 8% off for the electrons of 12 semiconductors and 13% off for the holes of nine, which were mostly too light."}, "notes": ["A carrier's mass is the harmonic mean over directions.", "The distance to the next band is the least at one k-point, among the states within 0.1 eV of the edge.", "Coordinates of k are in the reciprocal axes of the conventional cell.", "The remaining notes are on the crystal's structure and ground state.", "The gap in r²SCAN is typically 20 to 30% too narrow, by our tests."], "structure": {"cell": {"a": 6.175, "b": 10.771, "c": 7.042, "beta": 106.55}, "sites": [["Na", "4g", 0, 0.1632, 0], ["Al", "4h", 0, 0.331, 0.5], ["Sn", "2c", 0, 0, 0.5], ["S", "4i", 0.2799, 0, 0.2982], ["S", "8j", 0.2381, 0.174, 0.7036]], "relaxed_in": "r²SCAN", "starting_structure": "a calculated one from the Alexandria database"}, "values": {"electron_mass_mₑ": 0.84, "electron_masses_by_direction_mₑ": {"along b": 0.5, "at 8° from the normal to the bc plane": 0.83, "at 8° from c": 2.6}, "electron_density_of_states_mass_mₑ": 2.1, "effective_density_of_conduction_states_at_300_K_per_cm3": 7.4e+19, "conduction_bottom_at": "zone-boundary point k = (0, 1, 0)", "distance_to_the_next_conduction_band_eV": 1.54, "hole_mass_mₑ": 0.72, "hole_masses_by_direction_mₑ": {"along a": 0.41, "along b": 0.61, "normal to the ab plane": 24}, "hole_density_of_states_mass_mₑ": 4.7, "effective_density_of_valence_states_at_300_K_per_cm3": 2.6e+20, "valence_top_at": "near k = (0.13, 0.41, −0.32)", "distance_to_the_next_valence_band_eV": 0.13}, "ground_state": {"method": "r²SCAN", "program": "dft", "energy_above_hull_meV_per_atom": 18, "magnetic_order": "none"}, "notes_on_the_results": {"notes": ["The interpolation failed our checks on a uniform k-mesh of 240 points, so these masses are from one of 720, with any finer points near the band edges."]}, "run_times": {"this_property": ["r²SCAN single point with band energies, 3 runs (11 atoms, 45 k-points): from 5 s (bands at 1 k-point) to 9 s (bands at 77 k-points) on 4 vCPUs, summing to 22 s.", "r²SCAN single point with band energies, 9 runs (11 atoms, 45 k-points): from 5 s to 15 s (both of those: bands at 320 k-points) on 16 vCPUs, summing to 96 s.", "BoltzTraP2, band interpolation and Boltzmann transport (11 atoms, 6 bands, 591 irreducible k-points): 8 s on 4 vCPUs (AMD EPYC).", "BoltzTraP2, band interpolation and Boltzmann transport (11 atoms, 6 bands, 1,715 irreducible k-points): 27 s on 32 vCPUs (AMD EPYC).", "Together these used 42 vCPU-minutes."]}}